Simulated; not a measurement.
{"formula": "NH4F·NH3", "space_group": "Pca2_1", "property": "band gap under pressure", "method": {"name": "r²SCAN+rVV10, from cells of slightly less and more volume with the shape and atoms relaxed, at 0 K", "program": "dft", "known_error": "In our tests of r²SCAN on nine mostly stiff crystals without moments, the gap's dE/d ln V was on average 1.0 eV from the measured one and its dE/dP 7 meV per GPa, though a soft crystal's error per GPa can be many times that."}, "notes": ["Its molecules, chains or layers are only weakly bound to one another, so the modulus, and any slope per GPa, is rough.", "The remaining notes are on the crystal's structure and ground state.", "In a crystal of molecules, the gap in r²SCAN+rVV10 was typically 35 to 45% narrower than by G₀W₀ in our tests."], "values": {"gap_slope_with_pressure_meV_per_GPa": 55.4, "gap_slope_with_log_volume_eV": -1.3, "least_direct_gap_slope_with_log_volume_eV": -1.3, "hydrostatic_bulk_modulus_GPa": 23.4}, "structure": {"cell": {"a": 8.044, "b": 5.58, "c": 7.344}, "sites": [["N", "4a", 0.1654, 0.0554, 0], ["N", "4a", 0.1627, 0.4677, 0.381], ["H", "4a", 0.0612, 0.1011, 0.076], ["H", "4a", 0.0596, 0.4112, 0.3126], ["H", "4a", 0.1259, 0.5723, 0.4874], ["H", "4a", 0.1318, 0.9568, 0.8858], ["H", "4a", 0.2269, 0.2143, 0.9565], ["H", "4a", 0.2317, 0.5733, 0.2966], ["H", "4a", 0.2477, 0.9552, 0.078], ["F", "4a", 0.1051, 0.8029, 0.6915]], "relaxed_in": "r²SCAN+rVV10", "starting_structure": "a calculated one from the Materials Project"}, "ground_state": {"method": "r²SCAN+rVV10", "program": "dft", "energy_above_hull_meV_per_atom": 0, "band_gap_eV": 5.3, "magnetic_order": "none"}, "notes_on_the_results": {"notes": ["With 2% less and more volume (steps of 0.02 in ln V), and the shape and atoms relaxed, the pressure changes by +0.50 and −0.44 GPa, which is a bulk modulus of 23.4 GPa. Each 1% of volume changes a by 0.28%, b by 0.48% and c by 0.24%.", "The r²SCAN+rVV10 gap changes by +28 meV when squeezed and by −24 meV when stretched, so dE/d ln V is −1.30 eV and dE/dP is 55.4 meV per GPa.", "The gap stays direct, so the least direct gap has nearly the same slope."]}, "run_times": {"this_property": ["r²SCAN+rVV10 relaxation in a fixed cell, 6 runs (40 atoms, 120 k-points): from 11 s (1 step) to 22 s (5 steps) on 16 vCPUs (AMD EPYC), summing to 1.8 min.", "r²SCAN+rVV10 single point with band energies, 3 runs (40 atoms, 36 k-points): from 10 s to 14 s (both of those: bands at 45 k-points) on 16 vCPUs, summing to 34 s.", "Together these used 37 vCPU-minutes."]}}